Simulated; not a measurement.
{"formula": "TiNbO4", "space_group": "P2_1/c", "property": "infrared spectrum", "method": {"name": "PBEsol+U (U = 4 eV on Ti), from the harmonic vibrations at Γ and the Born charges", "program": "dft", "known_error": "In our tests of r²SCAN on 200 measured infrared and Raman lines of 41 crystals, half of the frequencies were within 1.6% and nine in ten within 7%, soft ones worst, but no intensity was compared with a measurement; none of those tests was on a magnet or was in PBEsol+U."}, "notes": ["By symmetry, the optical modes are 6Ag + 6Bg, seen in Raman spectra alone; and 11Au + 10Bu, seen in infrared spectra alone.", "Only a few kinds of bond are examined in naming a mode's motion, so it may also stretch others.", "The lines are at their harmonic, transverse frequencies, and a negative one is imaginary. Stability away from Γ wasn't calculated. Intensities are areas, averaged over directions and for a mole of the formula as it's written. A relative one has the largest as 100, and is null where symmetry forbids the line. Brackets give the direction of the field that is absorbed. Only the main shares of the kinetic energy are given.", "The remaining notes are on the crystal's structure and ground state.", "r²SCAN+U can choose the wrong magnetic order, or give one to a crystal that really has none.", "A U can give moments to a compound with one d electron that really has none, as it does the metal SrVO₃, and VO₂, whose ions really pair."], "caution": "Some of these results are doubtful; see the notes after them.", "values": {"infrared_active_lines": 21, "strongest_line_cm-1": null, "as_calculated_for_the_unstable_structure": {"strongest_line_cm-1": 496, "its_intensity_km_per_mol": 1644, "total_intensity_km_per_mol": 11130, "highest_polar_longitudinal_frequency_cm-1": 784, "lines": [{"frequency_cm-1": -84, "symmetry": "Bu (⊥ b)", "relative_intensity": 78, "raman_active": false, "kinetic_energy": "Nb 55%, O 29%, Ti 16%"}, {"frequency_cm-1": -66, "symmetry": "Au (∥ b)", "relative_intensity": 35, "raman_active": false, "kinetic_energy": "Nb 71%, O 17%"}, {"frequency_cm-1": 112, "symmetry": "Au (∥ b)", "relative_intensity": 27, "raman_active": false, "kinetic_energy": "Nb 47%, Ti 37%, O 16%"}, {"frequency_cm-1": 130, "symmetry": "Ag", "relative_intensity": null, "raman_active": true, "kinetic_energy": "O 100%"}, {"frequency_cm-1": 136, "symmetry": "Bu (⊥ b)", "relative_intensity": 24, "raman_active": false, "kinetic_energy": "Ti 45%, Nb 41%"}, {"frequency_cm-1": 171, "symmetry": "Bu (⊥ b)", "relative_intensity": 43, "raman_active": false, "kinetic_energy": "O 76%, Ti 22%"}, {"frequency_cm-1": 178, "symmetry": "Au (∥ b)", "relative_intensity": 4, "raman_active": false, "kinetic_energy": "Ti 47%, Nb 32%, O 20%"}, {"frequency_cm-1": 200, "symmetry": "Au (∥ b)", "relative_intensity": 24, "raman_active": false, "kinetic_energy": "O 79%, Ti 20%"}, {"frequency_cm-1": 247, "symmetry": "Au (∥ b)", "relative_intensity": 28, "raman_active": false, "kinetic_energy": "O 60%, Ti 38%"}, {"frequency_cm-1": 248, "symmetry": "Bu (⊥ b)", "relative_intensity": 16, "raman_active": false, "kinetic_energy": "O 76%, Ti 22%"}, {"frequency_cm-1": 270, "symmetry": "Bg", "relative_intensity": null, "raman_active": true, "kinetic_energy": "O 100%"}, {"frequency_cm-1": 283, "symmetry": "Ag", "relative_intensity": null, "raman_active": true, "kinetic_energy": "O 100%"}, {"frequency_cm-1": 313, "symmetry": "Bu (⊥ b)", "relative_intensity": 78, "raman_active": false, "kinetic_energy": "O 39%, Nb 34%, Ti 27%", "motion": "stretches Ti–O"}, {"frequency_cm-1": 319, "symmetry": "Au (∥ b)", "relative_intensity": 6, "raman_active": false, "kinetic_energy": "Ti 42%, O 37%, Nb 21%"}, {"frequency_cm-1": 332, "symmetry": "Bu (⊥ b)", "relative_intensity": 60, "raman_active": false, "kinetic_energy": "Ti 55%, O 34%", "motion": "stretches Ti–O"}, {"frequency_cm-1": 368, "symmetry": "Au (∥ b)", "relative_intensity": 1, "raman_active": false, "kinetic_energy": "Nb 42%, Ti 41%, O 18%"}, {"frequency_cm-1": 378, "symmetry": "Bu (⊥ b)", "relative_intensity": 14, "raman_active": false, "kinetic_energy": "O 43%, Ti 40%, Nb 18%", "motion": "stretches Ti–O"}, {"frequency_cm-1": 386, "symmetry": "Bg", "relative_intensity": null, "raman_active": true, "kinetic_energy": "O 100%"}, {"frequency_cm-1": 410, "symmetry": "Ag", "relative_intensity": null, "raman_active": true, "kinetic_energy": "O 100%", "motion": "stretches Ti–O"}, {"frequency_cm-1": 417, "symmetry": "Au (∥ b)", "relative_intensity": 1, "raman_active": false, "kinetic_energy": "O 79%, Nb 16%", "motion": "stretches Ti–O"}, {"frequency_cm-1": 425, "symmetry": "Bg", "relative_intensity": null, "raman_active": true, "kinetic_energy": "O 100%", "motion": "stretches Ti–O"}, {"frequency_cm-1": 435, "symmetry": "Au (∥ b)", "relative_intensity": 22, "raman_active": false, "kinetic_energy": "O 73%, Ti 19%", "motion": "stretches Ti–O"}, {"frequency_cm-1": 435, "symmetry": "Bu (⊥ b)", "relative_intensity": 14, "raman_active": false, "kinetic_energy": "O 54%, Nb 33%"}, {"frequency_cm-1": 488, "symmetry": "Ag", "relative_intensity": null, "raman_active": true, "kinetic_energy": "O 100%", "motion": "stretches Ti–O"}, {"frequency_cm-1": 496, "symmetry": "Bu (⊥ b)", "relative_intensity": 100, "raman_active": false, "kinetic_energy": "O 81%", "motion": "stretches Nb–O"}, {"frequency_cm-1": 498, "symmetry": "Au (∥ b)", "relative_intensity": 83, "raman_active": false, "kinetic_energy": "O 82%", "motion": "stretches Nb–O"}, {"frequency_cm-1": 507, "symmetry": "Bg", "relative_intensity": null, "raman_active": true, "kinetic_energy": "O 100%", "motion": "stretches Nb–O and Ti–O"}, {"frequency_cm-1": 525, "symmetry": "Bu (⊥ b)", "relative_intensity": 16, "raman_active": false, "kinetic_energy": "O 92%", "motion": "stretches Nb–O and Ti–O"}, {"frequency_cm-1": 525, "symmetry": "Au (∥ b)", "relative_intensity": 3, "raman_active": false, "kinetic_energy": "O 87%", "motion": "stretches Nb–O"}, {"frequency_cm-1": 574, "symmetry": "Ag", "relative_intensity": null, "raman_active": true, "kinetic_energy": "O 100%", "motion": "stretches Nb–O"}, {"frequency_cm-1": 631, "symmetry": "Bg", "relative_intensity": null, "raman_active": true, "kinetic_energy": "O 100%", "motion": "stretches Ti–O and Nb–O"}, {"frequency_cm-1": 687, "symmetry": "Ag", "relative_intensity": null, "raman_active": true, "kinetic_energy": "O 100%", "motion": "stretches Nb–O and Ti–O"}, {"frequency_cm-1": 822, "symmetry": "Bg", "relative_intensity": null, "raman_active": true, "kinetic_energy": "O 100%", "motion": "stretches Nb–O"}]}}, "structure": {"cell": {"a": 5.616, "b": 4.728, "c": 5.652, "beta": 114.12}, "sites": [["Ti", "2a", 0, 0, 0], ["Nb", "2d", 0.5, 0, 0.5], ["O", "4e", 0.162, 0.1981, 0.3648], ["O", "4e", 0.3574, 0.7073, 0.665]], "relaxed_in": "r²SCAN+U (U = 1.4 eV on Ti)", "starting_structure": "a calculated one from the Alexandria database"}, "ground_state": {"method": "r²SCAN+U", "program": "dft", "energy_above_hull_meV_per_atom": 6, "magnetic_order": "antiferromagnetic"}, "notes_on_the_results": {"notes": ["In r²SCAN+U the gap is under 0.3 eV, so the crystal was relaxed again in PBEsol+U, with a U of 4 eV on Ti. These results are for that crystal, and the structure that is given is the one from which it began. The new cell is 0.3% larger, and its gap on the k-mesh is 1.01 eV.", "The second strongest line, at 498 cm⁻¹, is 83% as strong as the strongest, so a small error could make them change places. No line or strength counts as a value, since the structure is unstable.", "The Born charges, as means over directions and each element's atoms, are 3.96 for Ti, 7.88 for Nb and −2.96 for O. A line's dipole needn't follow from the mean Born charges, since their principal values run from 2.31 to 5.68 for Ti and from −5.33 to −1.28 for O.", "An imaginary frequency means that in PBEsol+U the crystal would distort along that vibration. Moving the atoms along the vibration at 84i cm⁻¹ would lower the space group to Pc.", "The remaining notes are on the crystal's structure and ground state.", "The crystal lies 6 meV per atom above another structure of this formula, one from Alexandria in space group C2/m."]}, "run_times": {"this_property": ["PBEsol+U single point, 4 runs (24 atoms, spin-polarised): from 20 s (24 k-points, light settings) to 37 s (36 k-points) on 4 vCPUs (Intel Xeon), summing to 1.8 min.", "PBEsol+U single point (24 atoms, 144 k-points, spin-polarised): 23 s on 16 vCPUs (Intel Xeon).", "PBEsol+U search for the lowest filling of the orbitals, 2 runs (24 atoms, spin-polarised, light settings): 12 s (8 k-points) and 2.1 min (12 k-points) on 4 vCPUs (Intel Xeon).", "PBEsol+U relaxation (24 atoms, 60 k-points, spin-polarised, 6 steps): 33 s on 16 vCPUs (Intel Xeon).", "PBEsol+U single point with band energies, 3 runs (24 atoms, 144 k-points, spin-polarised): from 11 s (bands at 10 k-points) to 51 s (bands at 97 k-points) on 16 vCPUs, summing to 91 s.", "PBEsol+U DFPT Γ-point phonons, permittivity and Born charges with their ground state (24 atoms, 105 k-points, further k-points of its own for the field's response, spin-polarised): 21 min on 16 vCPUs (Intel Xeon).", "Together these used 6.5 vCPU-hours."]}}